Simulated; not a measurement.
{"formula": "Eu3Pt2", "space_group": "R-3", "property": "magnetic ordering temperature, exchange couplings and magnons", "method": {"name": "r²SCAN+U (U = 5.4 eV on Eu) linear response, with a classical Monte Carlo", "program": "The DFT code and UppASD 6.0.2", "known_error": "In our tests on seven compounds of Eu that r²SCAN makes ferromagnetic metals, its model ordered at 0.6 to 4.4 times the measured temperature, and found a lower order than ferromagnetism in the six that are really antiferromagnets."}, "notes": ["These values belong to the calculated collinear order, which may well not be the real one, and another order would have others.", "The spins are turned slightly, with all the electrons free to relax, and the energy is mapped on E = −Σ J e·e over pairs of unit vectors, so a positive J favours parallel spins.", "The response is on a k-mesh of 324 points, with 162 empty bands and a smearing of 0.1 eV.", "The model leaves out anisotropy, which can hold a collinear order against a small gain.", "The Curie–Weiss temperature is much rougher than an ordering temperature, and can have the wrong sign where couplings compete.", "A coupling's neighbours are the number of such pairs that an atom of its first site has, on average.", "An element's sites are numbered as they come in the structure.", "The values leave out spin–orbit coupling.", "The remaining notes are on the crystal's structure and ground state.", "r²SCAN puts Eu's filled 4f levels too high, which narrows the gap of a compound of divalent Eu or closes it, and its volume can be 5% too small.", "r²SCAN can choose the wrong magnetic order in a metal."], "caution": "Some of these results are doubtful; see the notes after them.", "structure": {"cell": {"a": 8.964, "c": 17.4}, "sites": [["Eu", "3a", 0, 0, 0], ["Eu", "6c", 0, 0, 0.1986], ["Eu", "18f", 0.0078, 0.2608, 0.5933], ["Pt", "18f", 0.0199, 0.6141, 0.569]], "relaxed_in": "r²SCAN", "starting_structure": "a calculated one from the Materials Project"}, "values": {"curie_temperature_K": null, "mean_field_temperature_K": null, "curie_weiss_temperature_K": 82, "model_keeps_the_order": false, "magnon_bandwidth_meV": null, "mean_spins_with_what_they_induce_μB": {"Eu1": 7.1, "Eu2": 7.1, "Eu3": 7.19}, "chief_couplings": [{"pair": "Eu1–Eu2", "distance_Å": 3.46, "neighbours": 2, "J_meV": 5.8}, {"pair": "Eu1–Eu3", "distance_Å": 3.57, "neighbours": 6, "J_meV": 2.5}, {"pair": "Eu2–Eu3", "distance_Å": 3.59, "neighbours": 3, "J_meV": 2.9}, {"pair": "Eu2–Eu3", "distance_Å": 3.99, "neighbours": 3, "J_meV": 0.4}, {"pair": "Eu2–Eu3", "distance_Å": 4.29, "neighbours": 3, "J_meV": 2.3}, {"pair": "Eu3–Eu3", "distance_Å": 3.72, "neighbours": 1, "J_meV": 2.0}, {"pair": "Eu3–Eu3", "distance_Å": 3.99, "neighbours": 2, "J_meV": 9.3}, {"pair": "Eu3–Eu3", "distance_Å": 3.99, "neighbours": 2, "J_meV": 3.1}, {"pair": "Eu2–Eu2", "distance_Å": 5.29, "neighbours": 3, "J_meV": 2.0}]}, "ground_state": {"method": "r²SCAN", "program": "dft", "energy_above_hull_meV_per_atom": 0, "magnetic_order": "ferromagnetic"}, "notes_on_the_results": {"notes": ["In this calculation it is a metal.", "All of one atom's couplings add up to: Eu1 +27.1, Eu2 +16.4, Eu3 +21.7 meV. The model fades them out between 7 and 14 Å, and each sum is of the faded ones, though the chief couplings are given whole. Couplings that aren't listed change these sums markedly.", "Cooled in UppASD, the model ends in a spiral or canted state, 5.3 meV per spin below this order. That gain is 33.5% of the cooled state's energy. In that state the Eu2–Eu3 pairs at 4.29 Å that are parallel in this order have a mean cosine of −0.69, and the Eu2–Eu3 pairs at 7.25 Å that are parallel in this order have a mean cosine of −0.83.", "In a classical Monte Carlo (UppASD) the cooled state orders at 95 K, against 145 K in mean field. Since that state isn't the collinear order that was calculated, neither of its temperatures is given as a value. Couplings from small turns may not hold so far from the calculated order, so they suggest only that turning some spins would lower it.", "The remaining notes are on the crystal's structure and ground state.", "Spin–orbit coupling takes the ground state's density of states at the Fermi level from 0.69 to 1.60 per eV per atom. So large a change may come from a sharp peak, and is then unreliable."]}, "run_times": {"this_property": ["r²SCAN+U single point (15 atoms, 50 k-points, spin-polarised, light settings): 32 s on 4 vCPUs (AMD EPYC).", "r²SCAN+U single point with exchange couplings (15 atoms, 324 k-points, spin-polarised): 91 min on 32 vCPUs (AMD EPYC).", "UppASD, classical Heisenberg Monte Carlo temperature scan with the model's ground state (9 spins and 1,143 couplings per cell, supercells of some thousands of spins): 55 s on 16 vCPUs (AMD EPYC).", "Together these used 49 vCPU-hours."]}}